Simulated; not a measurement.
{"film": "organosilicate glass (SiCOH) with two methyl groups to three Si", "guest": "Sc", "method": "Plane-wave PAW DFT in our DFT code, at Γ, in fixed periodic cells with one added atom of the guest. Many starts were proposed by a learned potential, and r²SCAN found every structure here, with a cutoff of 330 eV, coarse grids and a held total spin. Energies are single points at those structures, with a free spin and the program's search for lower electronic states, in r²SCAN, r²SCAN+rVV10 and PBEsol at 570 eV, and in HSE06 and DD-PBE0 at 510 eV. (The cutoffs are smooth, and the program's warnings quote their upper ends, 10% higher.) Another method may prefer another site, spin or path than r²SCAN's. DD-PBE0 is PBE0 with 1/ε∞ of exact exchange, here 0.48. A full shell with a wide gap was tested for a magnetic state only in r²SCAN. There is no spin–orbit coupling, and no thermal or zero-point term. A cell's highest filled and lowest empty Kohn–Sham levels are given where they lie at the guest, shifted for its images, which can put them outside the gap.", "cells": "The film is modelled by 5 periodic cells, with no surface, which were chosen from 12 for a low energy and a wide gap. Each was built from chosen groups, with no dangling bond, by Wooten, Winer and Weaire's bond switching on our own rough springs, at a chosen 1.45 g/cm³, so its chemistry is assumed, and a deposited film has more defects. The learned potential PET-MAD-S 1.6 then relaxed each, with or without a brief anneal, and kept whichever of 50 or more local disturbances lowered it, and r²SCAN+rVV10 relaxed it to zero stress. This record uses 4 of them.", "check_against_measurements": "We found no measured energy of solution or charge level to check these against. Ten ions' bonds in silica, two silicate glasses and As₂Se₃ were a mean of 3.7% from those in X-ray absorption, and mostly too long, which missed our mark of 3%. The measured ions have compensating charges nearby, which these lack, and six are in a glass of another composition.", "known_errors": "Cells scatter by a median 0.14 eV, and in 10 trials another seed's first search moved the stablest energy by a mean of 0.15 eV (each about 6% of a typical one), and at worst by 0.65 eV. In cells four times as large, 9 energies at charge +1 moved by a mean of 0.02 eV (about 1%), 16 at +2 by 0.10 eV (2%), and 10 at higher charges by 0.25 eV (5%), and at worst by 0.53 eV. About a tenth of charged sites have a potential that is centred away from the guest, and can be further off. VASP's r²SCAN, at the same structures, differed from 21 energies of solution by a mean of 0.04 eV (1.5%). A search twice as hard found a site over 0.1 eV lower for 16 of 81 charges, and ended that much higher for 3. Real films have rarer and deeper sites, and other defects, than a few small cells do, and their density may differ.", "film_alone": {"atoms_in_a_cell": {"Si": 27, "C": 18, "O": 45, "H": 54}, "density_g_per_cm3": 1.6, "r²SCAN_permittivity_at_Γ_as_a_median_of_three_cells": {"static": 3.08, "optical": 2.09}, "gap_at_Γ_eV": {"r²SCAN": 6.3, "r²SCAN+rVV10": 6.16, "PBEsol": 5.66, "HSE06": 7.13, "DD-PBE0": 9.95}}, "definitions": "An energy of solution is that of moving one atom from its own crystal (hcp Sc, relaxed in each semilocal method on a dense mesh), or from the vacuum, to the lowest site found in a cell. Any electrons go to or from the middle of that method's gap. A real contact sets another Fermi level, and each eV higher adds the charge × 1 eV, so a negative energy needn't mean that the metal dissolves. A charge is the whole cell's, and needn't be the guest's oxidation state. Its images are corrected by Kumagai and Oba's scheme. Charges from 0 to +2 were tried. A learned potential relaxed over 100 starts in a cell, in its voids and its bonds, and at each charge r²SCAN relaxed the lowest few and some others. In cell 2 r²SCAN also started from low sites found there for Zr. The guest replaces no atom, so a slow reaction with the film could end lower. A charge has values only if r²SCAN leaves no loose electron, hole or spin in the film in at least half of the cells, though the film's own bonds may take up or give a pair of electrons. A level under 0 or over the gap lies in a band. Two of the film's atoms count as bonded up to 0.33 Å over their covalent radii's sum, unless both are Si, Ge, B or P and they share two or more N, O or C neighbours. A bond is listed as broken or made only if their distance also changes by over 0.5 Å, and a metal's contacts with metals, Si or Ge aren't listed.", "stablest_charge_at_mid-gap": {"r²SCAN": "+1", "r²SCAN+rVV10": "+1", "PBEsol": "+1", "HSE06": "+1", "DD-PBE0": "+1"}, "its_mean_energy_of_solution_eV": {"from_its_crystal": {"r²SCAN": -0.67, "r²SCAN+rVV10": -0.85, "PBEsol": -0.59}, "from_the_free_atom": {"r²SCAN": -4.68, "r²SCAN+rVV10": -5.04, "PBEsol": -5.13, "HSE06": -4.38, "DD-PBE0": -4.45}}, "references'_moments_μB": {"the_free_atom": 1.0, "an_atom_of_its_crystal": {"r²SCAN": 0.7, "r²SCAN+rVV10": 0.7, "PBEsol": 0.0}}, "mean_charge_levels_over_the_valence_edge_eV": {"r²SCAN": {"+2/+1": 1.62, "+1/0": 4.83}, "r²SCAN+rVV10": {"+2/+1": 1.62, "+1/0": 4.82}, "PBEsol": {"+2/+1": 1.11, "+1/0": 4.6}, "HSE06": {"+2/+1": 2.48, "+1/0": 5.5}, "DD-PBE0": {"+2/+1": 4.53, "+1/0": 7.22}}, "methods_agree_on": {"the_stablest_charge": true, "the_sign_from_its_crystal": true, "the_sign_from_the_free_atom": true}, "by_charge": {"0": {"mean_from_its_crystal_eV": {"r²SCAN": 1.01, "r²SCAN+rVV10": 0.89, "PBEsol": 1.18}, "mean_from_the_free_atom_eV": {"r²SCAN": -3.0, "r²SCAN+rVV10": -3.3, "PBEsol": -3.35, "HSE06": -2.44, "DD-PBE0": -2.21}, "r²SCAN_lowest_sites": {"cell 1": {"from_its_crystal_eV": 1.34, "film's_bonds_changed": {"broken": {"C–H": 1}, "made": {"Si–H": 1}}, "neighbours_Å": "O 2.23, C 2.24, H 2.25, O 2.35, O 2.44, O 2.56", "guest's_Bader_charge_e": 1.57, "cell's_moment_μB": 1.0, "guest's_Hirshfeld_moment_μB": 0.8, "highest_filled_level": {"over_the_film's_valence_edge_eV": 4.88, "share_on_the_guest": 0.74}, "atoms_within_3.6_Å_of_the_guest_xyz": "O -0.97 -0.71 -1.88; C 1.22 1.59 1.01; H -2.00 0.79 -0.66; O -0.62 -1.55 1.65; O 1.58 -1.77 0.56; H 2.11 1.31 0.42; O -0.05 1.61 -1.98; H 1.42 1.26 2.04; Si -1.59 1.00 -2.12; Si 0.57 -2.69 1.50; Si -0.58 -1.99 -2.81; Si -1.95 -1.29 2.62"}, "cell 2": {"from_its_crystal_eV": 0.75, "film's_bonds_changed": {"broken": {"Si–O": 2, "C–H": 1}, "made": {"Si–C": 1, "Si–H": 1}}, "neighbours_Å": "O 1.99, O 1.99, O 2.44, O 2.47, O 2.52, O 2.57, O 2.79", "guest's_Bader_charge_e": 1.68, "cell's_moment_μB": 1.0, "guest's_Hirshfeld_moment_μB": 0.68, "highest_filled_level": {"over_the_film's_valence_edge_eV": 5.67, "share_on_the_guest": 0.65}, "atoms_within_3.6_Å_of_the_guest_xyz": "O -1.07 -0.56 1.58; O 0.98 -1.60 -0.67; O 1.25 1.21 -1.71; O 1.72 -0.29 1.75; O -2.16 1.12 -0.65; O -0.62 2.29 0.99; O -0.65 -0.10 -2.71; Si -2.24 2.09 0.69; Si 0.76 0.54 -3.13; Si 2.56 1.10 1.75; Si 0.55 -2.90 -1.47; O 3.05 1.45 0.24; Si -2.35 -0.20 2.43; Si 2.71 1.87 -1.28; O -0.93 -2.67 -2.20"}, "cell 3": {"from_its_crystal_eV": 1.28, "film's_bonds_changed": {"broken": {"Si–O": 1}}, "neighbours_Å": "O 1.96, O 2.25, O 2.28, O 2.38, O 2.41", "guest's_Bader_charge_e": 1.63, "cell's_moment_μB": 1.0, "guest's_Hirshfeld_moment_μB": 0.78, "highest_filled_level": {"over_the_film's_valence_edge_eV": 5.16, "share_on_the_guest": 0.72}, "atoms_within_3.6_Å_of_the_guest_xyz": "O 0.86 0.41 1.71; O -2.04 -0.06 0.93; O -0.94 -2.07 -0.05; O 1.64 0.79 -1.54; O -0.60 1.77 -1.52; Si -2.39 -1.80 0.99; Si 0.89 2.12 -2.18; Si 0.43 0.67 3.22; Si -3.08 1.20 0.78; H 2.54 -2.26 -0.90; Si 2.79 -0.20 -2.21; O -3.12 1.58 -0.82"}, "cell 4": {"from_its_crystal_eV": 0.66, "film's_bonds_changed": {"broken": {"Si–O": 2, "C–H": 1}, "made": {"Si–C": 1, "Si–H": 1}}, "neighbours_Å": "O 1.92, O 1.93, O 2.25", "guest's_Bader_charge_e": 1.54, "cell's_moment_μB": 1.0, "guest's_Hirshfeld_moment_μB": 0.79, "highest_filled_level": {"over_the_film's_valence_edge_eV": 4.5, "share_on_the_guest": 0.68}, "atoms_within_3.6_Å_of_the_guest_xyz": "O 0.91 -0.96 -1.39; O 0.02 -0.97 1.66; O 0.24 2.23 -0.23; O -1.43 1.99 1.76; H 1.48 1.56 -2.28; Si -0.35 3.03 1.13; H -1.67 -2.79 -0.19; O 2.55 1.11 1.88; Si 0.82 2.77 -1.75; Si 2.02 -2.04 -1.80; Si 0.46 -1.57 3.07"}}}, "+1": {"mean_from_its_crystal_eV": {"r²SCAN": -0.67, "r²SCAN+rVV10": -0.85, "PBEsol": -0.59}, "mean_from_the_free_atom_eV": {"r²SCAN": -4.68, "r²SCAN+rVV10": -5.04, "PBEsol": -5.13, "HSE06": -4.38, "DD-PBE0": -4.45}, "r²SCAN_lowest_sites": {"cell 1": {"from_its_crystal_eV": -0.31, "charge_correction_in_that_eV": 0.53, "film's_bonds_changed": {"broken": {"Si–O": 1, "C–H": 1}, "made": {"Si–C": 1}}, "neighbours_Å": "H 1.80, O 1.89, H 2.27, O 2.27, O 2.28, O 2.41, O 2.55", "guest's_Bader_charge_e": 2.01, "cell's_moment_μB": 0, "highest_filled_level": {"over_the_film's_valence_edge_eV": 0.63, "share_on_the_guest": 0.15}, "lowest_empty_level": {"over_the_film's_valence_edge_eV": 4.6, "share_on_the_guest": 0.72}, "atoms_within_3.6_Å_of_the_guest_xyz": "H -0.06 1.78 -0.29; O -0.70 -0.17 1.74; H 1.40 1.53 0.91; O -1.63 -0.16 -1.58; O 1.66 -1.47 0.53; O 0.73 -0.44 -2.25; O -0.65 -2.46 0.05; C 2.00 1.10 1.74; Si 0.93 -2.93 0.11; Si -0.77 -0.52 -2.95; Si 2.58 -0.67 1.70; O 2.47 1.27 -1.56; H 1.41 1.27 2.64; H -0.55 2.69 1.76; Si -1.51 -0.93 2.93; Si -3.23 -0.39 -1.12; Si 2.24 0.12 -2.68; O -3.14 -1.61 -0.06; Si -2.18 -2.69 0.70"}, "cell 2": {"from_its_crystal_eV": -1.22, "charge_correction_in_that_eV": 0.53, "film's_bonds_changed": {"broken": {"Si–O": 2, "C–H": 1}, "made": {"Si–C": 1, "Si–H": 1}}, "neighbours_Å": "O 1.87, O 1.90, O 2.21, O 2.41, O 2.41, O 2.41", "guest's_Bader_charge_e": 2.13, "cell's_moment_μB": 0, "highest_filled_level": {"over_the_film's_valence_edge_eV": -0.81, "share_on_the_guest": 0.01}, "lowest_empty_level": {"over_the_film's_valence_edge_eV": 4.56, "share_on_the_guest": 0.77}, "atoms_within_3.6_Å_of_the_guest_xyz": "O 0.47 -1.62 -0.81; O -1.08 -0.62 1.44; O 1.73 -0.08 1.37; O -0.53 2.17 0.89; O -2.05 1.01 -0.77; O 1.13 1.16 -1.79; Si -2.16 2.04 0.54; O -0.74 -0.08 -3.05; H 1.31 -2.59 1.59; Si 2.58 1.33 1.60; Si -2.35 -0.20 2.33; O 2.83 1.88 0.11; Si 0.70 0.57 -3.29; Si 0.34 -2.93 -1.74; Si 2.13 -1.53 2.21; Si 2.54 2.03 -1.48"}, "cell 3": {"from_its_crystal_eV": -0.47, "charge_correction_in_that_eV": 0.54, "film's_bonds_changed": {"broken": {"Si–O": 2}, "made": {"Si–Si": 1}}, "neighbours_Å": "O 1.88, O 1.92, O 2.24, O 2.27, O 2.33, O 2.61", "cell's_moment_μB": 0, "lowest_empty_level": {"over_the_film's_valence_edge_eV": 4.46, "share_on_the_guest": 0.76}, "atoms_within_3.6_Å_of_the_guest_xyz": "O -0.56 -1.74 -0.43; O 0.73 -0.22 1.76; O 1.38 0.12 -1.76; O -2.03 0.35 0.97; O -0.86 1.12 -1.85; O -0.51 2.35 1.01; Si 0.59 1.29 -2.67; Si -1.66 1.64 1.97; Si -1.62 -2.73 0.31; H 2.50 1.88 0.93; Si 0.22 -0.07 3.29; Si -3.36 -0.35 0.21; H 1.85 -2.85 -0.72; Si 2.42 -1.08 -2.32; O -3.31 0.36 -1.25; H 3.09 -1.77 -0.06; Si -2.44 1.11 -2.39"}, "cell 4": {"from_its_crystal_eV": -0.68, "charge_correction_in_that_eV": 0.54, "film's_bonds_changed": {"broken": {"Si–O": 2, "C–H": 1}, "made": {"Si–C": 1, "Si–H": 1}}, "neighbours_Å": "O 1.88, O 1.93, O 2.19, O 2.26, H 2.43, O 2.45", "guest's_Bader_charge_e": 2.09, "cell's_moment_μB": 0, "lowest_empty_level": {"over_the_film's_valence_edge_eV": 4.21, "share_on_the_guest": 0.76}, "atoms_within_3.6_Å_of_the_guest_xyz": "O -0.87 -0.83 1.45; O -0.87 -0.94 -1.44; O -0.80 2.03 -0.17; O 1.55 -1.29 -1.03; H 0.63 1.28 -1.97; O 1.39 0.94 1.79; Si 0.24 -2.02 -1.90; Si -0.23 2.49 -1.73; Si -0.67 -1.59 2.85; Si -1.49 2.90 1.12; Si 1.85 -0.20 2.94; Si 1.33 2.60 2.02; Si 3.16 -0.99 -1.33; O 3.54 0.29 -0.42"}}}, "+2": {"mean_from_its_crystal_eV": {"r²SCAN": 0.86, "r²SCAN+rVV10": 0.61, "PBEsol": 1.13}, "mean_from_the_free_atom_eV": {"r²SCAN": -3.15, "r²SCAN+rVV10": -3.59, "PBEsol": -3.41, "HSE06": -3.29, "DD-PBE0": -4.01}, "r²SCAN_lowest_sites": {"cell 1": {"from_its_crystal_eV": 0.86, "charge_correction_in_that_eV": 2.08, "film's_bonds_changed": "none", "neighbours_Å": "O 2.15, O 2.19, O 2.21, O 2.22, O 2.29", "guest's_Bader_charge_e": 1.61, "cell's_moment_μB": 1.0, "guest's_Hirshfeld_moment_μB": 0.83, "highest_filled_level": {"over_the_film's_valence_edge_eV": 1.33, "share_on_the_guest": 0.78}, "lowest_empty_level": {"over_the_film's_valence_edge_eV": 2.95, "share_on_the_guest": 0.8}, "atoms_within_3.6_Å_of_the_guest_xyz": "O -1.38 0.77 1.45; O -0.06 1.12 -1.88; O 1.26 -1.73 0.56; O 0.53 -1.28 -1.74; O 0.91 0.13 2.09; Si -0.46 0.65 2.85; Si 0.41 -0.13 -2.93; Si 2.07 -1.04 1.86; Si 1.43 -2.45 -0.94; H -2.81 1.14 -1.23; H -3.22 -0.43 -0.49; H 1.26 3.00 1.12; Si -2.97 1.29 1.22; C -3.40 0.65 -0.45; Si -0.27 2.73 -2.31"}, "cell 2": {"from_its_crystal_eV": 0.56, "charge_correction_in_that_eV": 2.07, "film's_bonds_changed": "none", "neighbours_Å": "O 2.23, O 2.25, O 2.30, O 2.32, O 2.37, O 2.42, O 2.46", "guest's_Bader_charge_e": 1.66, "cell's_moment_μB": 1.0, "guest's_Hirshfeld_moment_μB": 0.8, "highest_filled_level": {"over_the_film's_valence_edge_eV": 2.47, "share_on_the_guest": 0.79}, "lowest_empty_level": {"over_the_film's_valence_edge_eV": 3.32, "share_on_the_guest": 0.74}, "atoms_within_3.6_Å_of_the_guest_xyz": "O 1.35 0.92 -1.53; O -2.09 0.81 -0.28; O -0.54 1.72 1.44; O -0.33 -0.73 -2.18; O 2.23 0.36 0.74; O 0.63 -2.28 0.47; O -0.97 -1.09 1.98; Si 0.34 -2.10 2.09; Si -2.19 1.65 1.16; Si 0.94 0.04 -2.86; Si 2.69 1.25 -0.59; O 1.57 -1.24 2.69; Si 2.36 0.14 2.38; Si -1.49 -1.91 -2.40; Si 0.42 -3.44 -0.72; Si -3.37 0.11 -1.09; O -1.02 -3.11 -1.41; O -2.84 -1.23 -1.81"}, "cell 3": {"from_its_crystal_eV": 1.3, "charge_correction_in_that_eV": 2.04, "film's_bonds_changed": "none", "neighbours_Å": "O 2.26, O 2.36, O 2.36, O 2.37, O 2.39, O 2.40", "guest's_Bader_charge_e": 1.66, "cell's_moment_μB": 1.0, "guest's_Hirshfeld_moment_μB": 0.85, "highest_filled_level": {"over_the_film's_valence_edge_eV": 1.75, "share_on_the_guest": 0.82}, "lowest_empty_level": {"over_the_film's_valence_edge_eV": 2.8, "share_on_the_guest": 0.68}, "atoms_within_3.6_Å_of_the_guest_xyz": "O -1.84 -0.22 1.29; O -0.43 -2.20 -0.73; O 0.28 -0.46 -2.30; O 2.15 -0.86 0.51; O 1.55 1.37 -1.18; O 0.28 -1.12 2.11; H -1.65 2.39 -0.29; Si 1.74 0.27 -2.42; Si -1.32 -1.47 2.29; Si 1.91 -1.01 2.15; Si -0.40 -1.99 -2.38; Si -2.70 1.19 1.62; C -2.67 2.07 0.00; H 1.85 1.39 2.62; H -3.08 1.44 -0.80; Si -0.72 -3.48 0.27; Si 3.13 -1.61 -0.60; O 2.88 -0.81 -2.00; O -1.55 -2.87 1.51"}, "cell 4": {"from_its_crystal_eV": 0.72, "charge_correction_in_that_eV": 1.99, "film's_bonds_changed": "none", "neighbours_Å": "O 2.18, O 2.26, O 2.30, O 2.35, O 2.38, O 2.46, O 2.83", "guest's_Bader_charge_e": 1.66, "cell's_moment_μB": 1.0, "guest's_Hirshfeld_moment_μB": 0.81, "highest_filled_level": {"over_the_film's_valence_edge_eV": 2.18, "share_on_the_guest": 0.79}, "lowest_empty_level": {"over_the_film's_valence_edge_eV": 3.4, "share_on_the_guest": 0.77}, "atoms_within_3.6_Å_of_the_guest_xyz": "O -0.22 1.03 1.90; O 1.69 -0.62 -1.38; O -1.04 -1.96 -0.62; O 1.43 -1.66 0.86; O -1.31 1.02 -1.71; O -1.86 -0.77 1.42; O 0.77 2.43 -1.24; Si -1.73 -2.32 0.86; Si -1.78 0.57 2.37; Si 2.56 -1.56 -0.33; H 2.42 1.74 0.62; Si -0.10 1.85 -2.50; Si 1.22 -0.77 -2.97; Si 0.99 1.94 2.66; Si -1.34 -2.26 -2.24; O 0.67 0.71 -3.33; C 2.54 1.72 1.70; O 0.04 -1.85 -2.99; Si 0.96 -2.74 2.05; O -0.58 -3.12 1.67; Si -2.73 0.39 -2.31"}}}}, "doubts": ["The cells are too small for a higher charge, which may be stabler."], "run_times": ["the guest's starting places, by geometry alone, 4 runs: 16 s each on 4 vCPUs (Intel Xeon).", "relaxations with a learned potential, and not DFT, 24 runs (145 atoms): 9 to 48 s each on one shared H100.", "relaxations at each charge, in r²SCAN at the searches' cutoff, in our DFT code, 4 runs (145 atoms): 96 to 116 s each on one H200.", "relaxations at each charge, in r²SCAN at the searches' cutoff, in our DFT code, 6 runs (145 atoms): 82 to 2,985 s each on 4 vCPUs (AMD EPYC 9755, Intel Xeon).", "single points in r²SCAN, then r²SCAN+rVV10, then PBEsol, with the search for lower states, in our DFT code, 16 runs (144 to 145 atoms): 49 to 610 s each on 8 vCPUs (AMD EPYC, AMD EPYC 9755, Intel Xeon).", "single points in HSE06, then DD-PBE0, with the search for lower states, in our DFT code, 4 runs (144 atoms): 18 to 22 s each on one H200.", "relaxations of the film with the guest taken out, in r²SCAN at the searches' cutoff, in our DFT code, 6 runs (144 atoms): 317 to 2,447 s each on 4 vCPUs (AMD EPYC 9755, Intel Xeon).", "single points in r²SCAN, with the search for lower states, in our DFT code, 6 runs (144 atoms): 49 to 121 s each on 8 vCPUs (AMD EPYC 9755, Intel Xeon).", "single points in HSE06, then DD-PBE0, with the search for lower states, in our DFT code, 3 runs (145 atoms): 586 to 1,870 s each on 16 vCPUs (AMD EPYC, Intel Xeon).", "single points in HSE06, then DD-PBE0, with the search for lower states, in our DFT code, 9 runs (145 atoms): 30 to 45 s each on one H100.", "the free atom in r²SCAN, in our DFT code (1 atoms): 70 s on 8 vCPUs (AMD EPYC).", "the free atom in r²SCAN+rVV10, in our DFT code (1 atoms): 98 s on 8 vCPUs (AMD EPYC).", "the free atom in PBEsol, in our DFT code (1 atoms): 54 s on 8 vCPUs (AMD EPYC).", "the free atom in HSE06, in our DFT code (1 atoms): 101 s on 8 vCPUs (AMD EPYC).", "the free atom in DD-PBE0, in our DFT code (1 atoms): 277 s on 8 vCPUs (AMD EPYC).", "the guest's own crystal, relaxed in r²SCAN, in our DFT code (2 atoms): 36 s on 8 vCPUs (AMD EPYC).", "the guest's own crystal, relaxed in r²SCAN+rVV10, in our DFT code (2 atoms): 35 s on 8 vCPUs (AMD EPYC).", "the guest's own crystal, relaxed in PBEsol, in our DFT code (2 atoms): 18 s on 8 vCPUs (AMD EPYC)."]}